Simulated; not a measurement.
{"material": "I4/mmm NbGa₃(001) on Pnma TiSi(110)", "family": "joints between two conductors", "design": {"substrate": "TiSi", "film": "NbGa3", "fit": 1}, "method": "One abrupt interface between two stoichiometric slabs in vacuum, at 0 K, with the film strained to the substrate. Indices are on the axes of each space group's standard setting. Each crystal was relaxed beforehand in r²SCAN+rVV10 in VASP. The learned potential PET-MAD ranked its faces and endings, and with D3 chose the arrangement, and but for magnetic metals and some other magnets set the film's thinning and inner displacements and each slab's far face, which DFT holds as they are. r²SCAN+rVV10 in our DFT code (PAW, 480 eV, dipole correction) relaxed up to 6 Å on each side of the interface, and the same atoms of each slab alone, for up to three pairs of endings. The values are those of the pair with the highest work of separation less the cost of its two cuts, which is the potential's less what the bare slabs gain in DFT.", "check_against_measurements": {"summary": "The works were compared with published values for 30 pairs. The 6 pairs of solid elements, whose values rest on estimated surface energies, were 0.27 J/m² off (root mean square), but the 24 of a metal on a carbide, nitride or boride, mostly measured as liquid drops and then raised by 28% (the median by which the solid metals' calculated surface energies exceed their liquids' measured surface tensions), were 1.3 J/m² too high on average, and their differences hardly beat predicting none (1.15 against 1.26 J/m²). The work functions of 41 faces, nearly all of elements, were 0.31 eV off, and 0.11 eV too low on average. Works between other compounds, and the distance, are unchecked. About a fifth of the library was added after this comparison: most of its magnets, ordered alloys and semimetals, every crystal of over 24 atoms, and those with Pr, Nd or a noble gas.", "properties": {"work of separation": {"bar": "missed, with an error in a change of 1.18 J/m², against a bar of 0.45 and 1.44 for predicting no change", "least_change_taken_as_resolved": "1.45 J/m²"}, "contact potential": {"bar": "missed, with an error in a change of 0.41 eV, against a bar of 0.30 and 0.82 for predicting no change", "least_change_taken_as_resolved": "0.45 eV"}}}, "warnings": ["Nothing tests how far the two crystals would react in time, or whether this interface could be grown. Other faces, endings or oxygen contents can give very different values."], "caution": "Some of these results are doubtful; see the notes after them.", "substrate": {"formula": "TiSi", "space_group": "Pnma", "lattice_lengths_A": [6.5, 3.627, 4.988], "face": "(110)", "cells_in_the_ending": 1, "outer_planes_before_relaxing": "Ti, Si₂ at 0.6 Å, Ti at 1.1 Å, Ti at 1.6 Å", "on_the_relaxed_bare_face": "each element's outermost atom lies at a depth of 0.0 Å for Ti and 0.1 Å for Si", "bare_work_function_eV": 4.11}, "film": {"formula": "NbGa3", "space_group": "I4/mmm", "lattice_lengths_A": [3.779, 3.779, 8.69], "face": "(001)", "cells_in_the_ending": 1, "outer_planes_before_relaxing": "NbGa, Ga₂ at 2.2 Å", "on_the_relaxed_bare_face": "each element's outermost atom lies at a depth of 0.0 Å for Ga and 0.5 Å for Nb", "note": "The lattice lengths are the unstrained crystal's, and the bare levels the strained film's.", "bare_work_function_eV": 4.38}, "fit": "8 cells of NbGa₃(001) on 3 of TiSi(110), with [100] along [1-10], in 111.4 Å² and 192 atoms; the film is strained by −1.0% and −1.5% in the plane and +0.7% along its normal", "values": {"work_of_separation_J_per_m2": 2.52, "shortest_distance_across_A": 2.46, "contact_potential_eV": 0.27}, "standard_errors": {}, "definitions": {"work_of_separation_J_per_m2": "The energy to part the interface into two relaxed slabs, with the film still strained.", "shortest_distance_across_A": "The shortest distance between an atom of the substrate and one of the film.", "contact_potential_eV": "The film's work function less the substrate's, on the bare faces that join."}, "search": ["the learned potential PET-MAD, with D3's dispersion, relaxed 32 placings of 4 pairs of endings, and has a work of separation of 3.18 J/m² for this one", "TiSi ends, before relaxing and in one cell of its face, in Ti, Si₂ at 0.6 Å, Ti at 1.1 Å, Ti at 1.6 Å", "NbGa₃ ends, before relaxing and in one cell of its face, in NbGa, Ga₂ at 2.2 Å"], "other_endings": ["in the same DFT with TiSi ending in Si, Ti at 0.4 Å, Ti at 0.9 Å, Si₂ at 1.4 Å (the cut goes through a plane of Si₂, and leaves it partly filled, with Si), which ranks 0.15 J/m² behind: contact potential +0.00 eV and work of separation 2.44 J/m², with a bare work function of 4.38 eV for TiSi and Ga–Si nearest across (its joined cell's furthest atom, of Si, moved 1.77 Å; less sure, for a rearranged joined cell and the start of a reaction or of mixing)", "in the same DFT with NbGa₃ ending in Ga₂, NbGa at 2.2 Å, which ranks 0.38 J/m² behind: contact potential +0.52 eV and work of separation 2.11 J/m², with a bare work function of 4.63 eV for NbGa₃ and Ga–Si nearest across (its joined cell's furthest atom, of Ga, moved 0.98 Å)"], "bonding": "shortest distance across 2.46 Å (Ga–Si, the film's atom first); contacts within 1.17 times their covalent radii and 0.7 Å of both atoms' shortest: Ga–Si 5.4 per nm² at 2.46–2.68 Å, Nb–Si 8.1 per nm² at 2.48–3.14 Å, Ga–Ti 11.7 per nm² at 2.53–3.16 Å, Nb–Ti 6.3 per nm² at 2.71–3.23 Å", "structure": {"cell_A": [[0.0, 7.443, 0.0], [-14.964, 0.0, 0.0], [0.0, 0.0, 38.4]], "symbols": "Ti Si Si Ti Ti Si Si Ti Ti Si Si Ti Ti Si Si Ti Ti Si Si Ti Ti Si Si Ti Ti Si Si Ti Ti Si Si Ti Ti Si Si Ti Ti Si Si Ti Ti Si Si Ti Ti Si Si Ti Ti Si Si Ti Ti Si Si Ti Ti Si Si Ti Ti Si Si Ti Ti Si Si Ti Ti Si Si Ti Ti Si Si Ti Ti Si Si Ti Ti Si Si Ti Ti Si Si Ti Ti Si Si Ti Ti Si Si Ti Ga Ga Nb Ga Ga Ga Nb Ga Ga Ga Nb Ga Ga Ga Nb Ga Ga Ga Nb Ga Ga Ga Nb Ga Ga Ga Nb Ga Ga Ga Nb Ga Ga Ga Nb Ga Ga Ga Nb Ga Ga Ga Nb Ga Ga Ga Nb Ga Ga Ga Nb Ga Ga Ga Nb Ga Ga Ga Nb Ga Ga Ga Nb Ga Ga Ga Nb Ga Ga Ga Nb Ga Ga Ga Nb Ga Ga Ga Nb Ga Ga Ga Nb Ga Ga Ga Nb Ga Ga Ga Nb Ga Ga Ga Nb Ga", "substrate_atoms": 96, "positions_from_the_learned_potential_A": [[-8.03, 5.65, 6.78], [-5.54, 4.84, 6.85], [-8.19, 0.67, 7.08], [-5.61, 7.33, 7.73], [-9.34, 2.79, 8.16], [-6.79, 2.09, 8.33], [-9.29, 5.23, 8.84], [-6.86, 4.49, 9.21], [-8.13, 7.37, 9.66], [-5.73, 6.61, 10.12], [-8.17, 2.36, 10.36], [-5.62, 1.62, 10.76], [-9.34, 4.47, 11.27], [-6.76, 3.74, 11.66], [-9.25, 6.94, 11.93], [-6.84, 6.19, 12.35], [-8.12, 1.63, 12.82], [-5.7, 0.87, 13.24], [-8.22, 4.07, 13.5], [-5.61, 3.32, 13.89], [-9.35, 6.19, 14.4], [-6.79, 5.45, 14.76], [-9.25, 1.17, 15.13], [-6.84, 0.42, 15.52], [-8.08, 3.29, 15.89], [-5.64, 2.56, 16.3], [-8.23, 5.68, 16.7], [-5.65, 4.97, 16.89], [-9.36, 0.44, 17.64], [-6.76, 6.98, 17.95], [-9.13, 3.23, 18.29], [-6.88, 1.98, 18.31], [-3.04, 5.65, 6.78], [-0.55, 4.84, 6.85], [-3.21, 0.67, 7.08], [-0.62, 7.33, 7.73], [-4.35, 2.79, 8.16], [-1.81, 2.09, 8.33], [-4.31, 5.23, 8.84], [-1.87, 4.49, 9.21], [-3.14, 7.37, 9.66], [-0.75, 6.61, 10.12], [-3.18, 2.36, 10.36], [-0.63, 1.62, 10.76], [-4.35, 4.47, 11.27], [-1.77, 3.74, 11.66], [-4.27, 6.94, 11.93], [-1.85, 6.19, 12.35], [-3.13, 1.63, 12.82], [-0.74, 0.87, 13.23], [-3.21, 4.08, 13.51], [-0.62, 3.35, 13.88], [-4.35, 6.18, 14.39], [-1.8, 5.47, 14.81], [-4.23, 1.16, 15.1], [-1.83, 0.44, 15.58], [-3.13, 3.34, 15.94], [-0.72, 2.64, 16.29], [-3.18, 5.76, 16.79], [-0.62, 5.1, 17.03], [-4.36, 0.45, 17.64], [-1.74, 7.21, 18.22], [-4.37, 3.21, 18.32], [-1.86, 2.35, 18.49], [-13.02, 5.65, 6.78], [-10.52, 4.84, 6.85], [-13.18, 0.67, 7.08], [-10.6, 7.33, 7.73], [-14.33, 2.79, 8.16], [-11.78, 2.09, 8.33], [-14.28, 5.23, 8.84], [-11.85, 4.49, 9.21], [-13.11, 7.37, 9.66], [-10.72, 6.61, 10.12], [-13.16, 2.36, 10.36], [-10.61, 1.62, 10.76], [-14.33, 4.47, 11.27], [-11.75, 3.74, 11.66], [-14.24, 6.94, 11.93], [-11.83, 6.19, 12.35], [-13.11, 1.63, 12.82], [-10.7, 0.86, 13.25], [-13.18, 4.1, 13.5], [-10.61, 3.32, 13.92], [-14.32, 6.2, 14.41], [-11.75, 5.45, 14.86], [-14.23, 1.23, 15.03], [-11.83, 0.46, 15.58], [-13.08, 3.34, 15.88], [-10.63, 2.63, 16.37], [-13.16, 5.76, 16.77], [-10.65, 5.09, 17.24], [-14.36, 0.55, 17.38], [-11.93, 7.28, 18.16], [-14.27, 3.09, 18.09], [-11.88, 2.33, 18.46], [-6.87, 1.76, 31.37], [-8.75, 3.62, 31.62], [-6.87, 3.62, 29.12], [-8.74, 1.76, 29.33], [-8.75, 3.62, 27.01], [-6.87, 1.76, 27.01], [-8.74, 1.76, 24.8], [-6.88, 3.62, 24.75], [-6.87, 1.77, 22.57], [-8.7, 3.64, 22.57], [-10.67, 7.25, 20.42], [-8.78, 1.68, 20.19], [-3.13, 1.76, 31.37], [-5.01, 3.62, 31.62], [-3.13, 3.62, 29.12], [-5.0, 1.76, 29.33], [-5.0, 3.62, 27.01], [-3.13, 1.76, 27.01], [-5.01, 1.76, 24.83], [-3.13, 3.62, 24.82], [-3.19, 1.75, 22.7], [-5.03, 3.63, 22.63], [-6.85, 7.32, 20.46], [-4.95, 1.68, 20.18], [-14.36, 1.76, 31.37], [-1.26, 3.62, 31.62], [-14.35, 3.62, 29.12], [-1.26, 1.76, 29.33], [-1.26, 3.62, 27.01], [-14.36, 1.76, 27.01], [-1.24, 1.75, 24.84], [-14.35, 3.64, 24.83], [-14.34, 1.78, 22.72], [-1.28, 3.69, 22.68], [-3.08, 7.31, 20.53], [-1.21, 1.7, 20.85], [-10.61, 1.76, 31.37], [-12.49, 3.62, 31.62], [-10.61, 3.62, 29.12], [-12.48, 1.76, 29.33], [-12.49, 3.62, 27.01], [-10.62, 1.76, 27.01], [-12.49, 1.75, 24.81], [-10.61, 3.63, 24.79], [-10.55, 1.78, 22.63], [-12.46, 3.71, 22.61], [-14.38, 7.2, 20.16], [-12.51, 1.71, 20.81], [-6.87, 5.49, 31.37], [-8.75, 7.35, 31.62], [-6.87, 7.34, 29.12], [-8.74, 5.48, 29.33], [-8.75, 7.35, 27.01], [-6.87, 5.48, 27.01], [-8.74, 5.48, 24.81], [-6.88, 7.34, 24.73], [-6.86, 5.49, 22.54], [-8.74, 7.33, 22.56], [-10.54, 3.67, 20.51], [-8.76, 5.59, 19.51], [-3.13, 5.49, 31.37], [-5.01, 7.35, 31.62], [-3.13, 7.34, 29.12], [-5.0, 5.48, 29.33], [-5.0, 7.35, 27.01], [-3.13, 5.48, 27.01], [-5.02, 5.48, 24.84], [-3.14, 7.34, 24.81], [-3.18, 5.49, 22.63], [-5.0, 7.33, 22.6], [-6.82, 3.7, 20.43], [-4.83, 5.57, 19.5], [-14.36, 5.49, 31.37], [-1.26, 7.35, 31.62], [-14.35, 7.34, 29.12], [-1.26, 5.48, 29.33], [-1.26, 7.35, 27.01], [-14.36, 5.48, 27.01], [-1.25, 5.49, 24.82], [-14.34, 7.33, 24.78], [-14.36, 5.49, 22.52], [-1.27, 7.25, 22.63], [-3.17, 3.6, 20.67], [-1.41, 5.27, 19.73], [-10.61, 5.49, 31.37], [-12.49, 7.35, 31.62], [-10.61, 7.34, 29.12], [-12.48, 5.48, 29.33], [-12.49, 7.35, 27.01], [-10.62, 5.48, 27.01], [-12.48, 5.49, 24.79], [-10.6, 7.34, 24.78], [-10.56, 5.48, 22.57], [-12.46, 7.24, 22.59], [-14.39, 3.63, 20.52], [-12.44, 5.22, 19.56]], "relaxed_positions_A": [[-8.03, 5.65, 6.78], [-5.54, 4.84, 6.85], [-8.19, 0.67, 7.08], [-5.61, 7.33, 7.73], [-9.34, 2.79, 8.16], [-6.79, 2.09, 8.33], [-9.29, 5.23, 8.84], [-6.86, 4.49, 9.21], [-8.13, 7.37, 9.66], [-5.73, 6.61, 10.12], [-8.17, 2.36, 10.36], [-5.62, 1.62, 10.76], [-9.34, 4.47, 11.27], [-6.76, 3.74, 11.66], [-9.25, 6.94, 11.93], [-6.84, 6.19, 12.35], [-8.12, 1.63, 12.82], [-5.69, 0.87, 13.24], [-8.21, 4.08, 13.51], [-5.62, 3.33, 13.91], [-9.34, 6.21, 14.42], [-6.8, 5.46, 14.78], [-9.25, 1.21, 15.14], [-6.84, 0.46, 15.53], [-8.08, 3.32, 15.93], [-5.64, 2.58, 16.33], [-8.23, 5.71, 16.74], [-5.64, 5.0, 16.91], [-9.33, 0.49, 17.66], [-6.76, 6.99, 17.97], [-9.1, 3.32, 18.34], [-6.88, 2.0, 18.33], [-3.04, 5.65, 6.78], [-0.55, 4.84, 6.85], [-3.21, 0.67, 7.08], [-0.62, 7.33, 7.73], [-4.35, 2.79, 8.16], [-1.81, 2.09, 8.33], [-4.31, 5.23, 8.84], [-1.87, 4.49, 9.21], [-3.14, 7.37, 9.66], [-0.75, 6.61, 10.12], [-3.18, 2.36, 10.36], [-0.63, 1.62, 10.76], [-4.35, 4.47, 11.27], [-1.77, 3.74, 11.66], [-4.27, 6.94, 11.93], [-1.85, 6.19, 12.35], [-3.13, 1.63, 12.82], [-0.72, 0.87, 13.24], [-3.2, 4.09, 13.53], [-0.63, 3.37, 13.91], [-4.35, 6.2, 14.42], [-1.8, 5.48, 14.85], [-4.23, 1.19, 15.12], [-1.82, 0.47, 15.59], [-3.14, 3.37, 15.97], [-0.72, 2.67, 16.33], [-3.18, 5.78, 16.83], [-0.6, 5.14, 17.08], [-4.37, 0.46, 17.65], [-1.74, 7.22, 18.23], [-4.38, 3.28, 18.36], [-1.88, 2.36, 18.52], [-13.02, 5.65, 6.78], [-10.52, 4.84, 6.85], [-13.18, 0.67, 7.08], [-10.6, 7.33, 7.73], [-14.33, 2.79, 8.16], [-11.78, 2.09, 8.33], [-14.28, 5.23, 8.84], [-11.85, 4.49, 9.21], [-13.11, 7.37, 9.66], [-10.72, 6.61, 10.12], [-13.16, 2.36, 10.36], [-10.61, 1.62, 10.76], [-14.33, 4.47, 11.27], [-11.75, 3.74, 11.66], [-14.24, 6.94, 11.93], [-11.83, 6.19, 12.35], [-13.11, 1.63, 12.82], [-10.69, 0.87, 13.26], [-13.17, 4.11, 13.51], [-10.62, 3.34, 13.94], [-14.32, 6.22, 14.43], [-11.75, 5.47, 14.87], [-14.23, 1.26, 15.04], [-11.83, 0.49, 15.59], [-13.07, 3.37, 15.92], [-10.62, 2.66, 16.41], [-13.15, 5.8, 16.8], [-10.64, 5.14, 17.26], [-14.36, 0.58, 17.4], [-11.91, 7.31, 18.17], [-14.27, 3.1, 18.13], [-11.87, 2.37, 18.51], [-6.88, 1.8, 31.43], [-8.75, 3.66, 31.68], [-6.87, 3.66, 29.17], [-8.74, 1.79, 29.39], [-8.75, 3.66, 27.07], [-6.88, 1.8, 27.06], [-8.75, 1.79, 24.84], [-6.88, 3.66, 24.8], [-6.87, 1.81, 22.6], [-8.7, 3.68, 22.6], [-10.69, 7.31, 20.45], [-8.8, 1.73, 20.22], [-3.13, 1.8, 31.43], [-5.01, 3.66, 31.68], [-3.13, 3.66, 29.17], [-5.0, 1.79, 29.39], [-5.01, 3.66, 27.07], [-3.14, 1.8, 27.06], [-5.02, 1.79, 24.88], [-3.14, 3.66, 24.86], [-3.2, 1.79, 22.74], [-5.03, 3.67, 22.65], [-6.86, 7.4, 20.47], [-4.93, 1.72, 20.18], [-14.36, 1.8, 31.43], [-1.27, 3.66, 31.68], [-14.36, 3.66, 29.17], [-1.26, 1.79, 29.39], [-1.27, 3.66, 27.07], [-14.36, 1.8, 27.06], [-1.25, 1.78, 24.9], [-14.35, 3.67, 24.86], [-14.36, 1.83, 22.77], [-1.28, 3.74, 22.72], [-3.07, 7.36, 20.56], [-1.21, 1.73, 20.89], [-10.62, 1.8, 31.43], [-12.49, 3.66, 31.68], [-10.61, 3.66, 29.17], [-12.49, 1.79, 29.39], [-12.49, 3.66, 27.07], [-10.62, 1.8, 27.06], [-12.49, 1.79, 24.87], [-10.61, 3.66, 24.84], [-10.55, 1.82, 22.69], [-12.47, 3.77, 22.66], [-14.38, 7.25, 20.11], [-12.54, 1.76, 20.88], [-6.88, 5.52, 31.43], [-8.75, 7.38, 31.68], [-6.87, 7.38, 29.17], [-8.74, 5.52, 29.39], [-8.75, 7.38, 27.07], [-6.88, 5.52, 27.06], [-8.74, 5.52, 24.84], [-6.88, 7.38, 24.78], [-6.86, 5.54, 22.53], [-8.75, 7.37, 22.58], [-10.57, 3.71, 20.55], [-8.76, 5.64, 19.63], [-3.13, 5.52, 31.43], [-5.01, 7.38, 31.68], [-3.13, 7.38, 29.17], [-5.0, 5.52, 29.39], [-5.01, 7.38, 27.07], [-3.14, 5.52, 27.06], [-5.02, 5.52, 24.86], [-3.14, 7.37, 24.85], [-3.2, 5.53, 22.66], [-5.01, 7.37, 22.62], [-6.81, 3.72, 20.43], [-4.84, 5.6, 19.59], [-14.36, 5.52, 31.43], [-1.27, 7.38, 31.68], [-14.36, 7.38, 29.17], [-1.26, 5.52, 29.39], [-1.27, 7.38, 27.07], [-14.36, 5.52, 27.06], [-1.25, 5.53, 24.86], [-14.35, 7.37, 24.83], [-14.37, 5.55, 22.52], [-1.28, 7.29, 22.68], [-3.15, 3.63, 20.71], [-1.4, 5.34, 19.83], [-10.62, 5.52, 31.43], [-12.49, 7.38, 31.68], [-10.61, 7.38, 29.17], [-12.49, 5.52, 29.39], [-12.49, 7.38, 27.07], [-10.62, 5.52, 27.06], [-12.49, 5.53, 24.83], [-10.61, 7.37, 24.83], [-10.55, 5.52, 22.6], [-12.47, 7.28, 22.63], [-14.42, 3.67, 20.53], [-12.48, 5.27, 19.6]], "largest_force_eV_per_A": 0.029}, "notes_on_the_results": {"warnings": ["The crystals have begun to react or mix, and the values include that. These atoms have lost at least half of their shortest bonds to their own crystal, and are bonded to the other: 1 Ga of NbGa₃ (from Ga to Si)."]}, "run_times": ["structure search with the learned potential PET-MAD and D3 (192 atoms): 410 s on 16 vCPUs (AMD EPYC).", "r²SCAN+rVV10 relaxation of a slab in our DFT code, 7 runs (96 to 192 atoms): 91 to 722 s each on 16 vCPUs (AMD EPYC).", "r²SCAN+rVV10 single point of a slab in our DFT code, 7 runs (96 to 192 atoms): 38 to 324 s each on 16 vCPUs (AMD EPYC)."]}